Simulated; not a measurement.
{"material": "amorphous SiO₂/largely crystalline HfO₂ with an oxide layer of 50% Ga and 50% Mo", "family": "dipole layers between amorphous silica and largely crystalline hafnia", "design": {"dopant": "Ga", "codopant": "Mo", "share": 50}, "added_cations_1e14_per_cm2": {"Ga": 3.63, "Mo": 3.63}, "method": "Learned potentials made this structure. NEP89 quenched the two films, and PET-MAD relaxed them, and then, with every mass set to 25 u, melted the middle of the stack at 5000 K, held it at 3200 K for 4.5 ps, cooled it to 1400 K in 9 ps and then to 100 K, and relaxed it. r²SCAN at 500 eV (PAW, Γ point, dipole correction) then relaxed it for up to 12 steps, towards 0.12 eV/Å. Atoms tagged 0 stayed where the potentials put them, and those tagged 2 moved as one body. The undoped stacks' and crystalline oxides' values were calculated beforehand in the DFT code, with the same PAW files. A threshold shift is the vacuum step of a blank, which is the same stack with a layer of HfO₂, less this stack's.", "check_against_measurements": "This method missed its check: for six elements, differences between mean shifts were 0.32 V off, where 0.25 was allowed and predicting no change gives 0.44. That supports a large change's direction, and not its size. The other quantities are unchecked. No measured shift was compared for Ga. No measured shift was compared for Mo.", "limits": "There is no silicon channel, gate metal or fixed charge, and the layer was put at the interface by hand. The potentials have no explicit long-range electrostatics. PET-MAD's energies favour large dipoles more than r²SCAN's do, so it probably exaggerates differences between layers. The slab's free faces can set its gap. The melt's height is fixed by an assumed volume for each oxide, which the added thickness mostly repeats.", "note": "This is one small glass. Its step scatters from glass to glass by 0.6 to 1.2 V, depending on the layer, so only the mean of many is a prediction. A state's shares are as the DFT code divides it among the atoms, and another division would give other shares.", "zero_of_the_shifts": "The blank only adds HfO₂ to HfO₂, which should shift nothing, yet its vacuum step lies 0.26 ± 0.05 V from that of the stack with no layer, for an unknown cause. So the zero of these shifts is unsure by about that much, and those from the blank were mostly more negative than the measured ones.", "threshold_shift_of_all_cells_V": {"mean": -0.004, "standard_error": 0.075, "cells": 128, "mean_from_the_stack_with_no_layer": 0.261}, "r2SCAN": {"vacuum_step_hafnia_less_silica_eV": -2.369, "slab_gap_eV": 1.962, "highest_filled_state_shares": {"Si": 0.01, "O": 0.95, "Hf": 0.02, "Ga": 0.01, "Mo": 0.01}, "lowest_empty_state_shares": {"Si": 0.0, "O": 0.37, "Hf": 0.05, "Ga": 0.0, "Mo": 0.58}, "threshold_shift_V": -0.033, "largest_force_left_eV_per_angstrom": 0.112, "dopants": {"Ga": {"effective_coordination_number": 4.0, "oxygen_bond_angstrom": 1.86, "share_of_its_oxygens_on_Si": 0.23, "share_of_its_oxygens_on_Hf": 0.69}, "Mo": {"effective_coordination_number": 4.55, "oxygen_bond_angstrom": 1.819, "share_of_its_oxygens_on_Si": 0.1, "share_of_its_oxygens_on_Hf": 0.75}}, "Si_O_Si_bridges": 45, "oxygens_on_one_Si": 6, "O_O_bonds": 0}, "structure_from_the_learned_potentials": {"cell_angstrom": [10.5, 10.5, 30.0], "elements": "Si O O O O O Si Si Si O O Si O O O O Si O Si O O Si Si O O O Si O O Si O O Si Si O Si O Si O O Si Si Si O O O O O Si O O O O O O O O O Si O O O Si O Si O Si O O O Si O Hf Hf Hf O O O O O O O O O O O O Hf Hf Hf O O Hf Hf Hf O Hf Hf O Hf Hf O O O O O Hf O O O Hf Hf O Hf O O O Hf O Hf O O O O O O O O Hf O O O O O O Hf Hf Hf O Hf O O O O O Ga O Mo O O O O O O O Ga O O Ga O Mo O O O O O O Ga Mo Mo", "tags": "11100010111010010101100000010100011110001100100101010010101101101001010122221122211221111112112221212121112211112111221221111222221221212221112211111111111111111111111111", "positions_angstrom": [[7.952, 5.11, 11.068], [9.1, 4.925, 9.942], [1.134, 9.646, 12.165], [1.648, 9.165, 5.802], [3.771, 7.743, 5.424], [7.476, 1.032, 6.065], [3.426, 2.149, 12.249], [8.667, 5.42, 8.478], [10.04, 5.582, 13.065], [2.63, 10.179, 14.406], [6.746, 4.059, 10.727], [5.131, 8.196, 6.211], [9.348, 10.236, 13.008], [7.151, 5.95, 8.358], [3.136, 3.356, 7.367], [9.748, 7.118, 13.458], [9.757, 3.975, 6.456], [8.606, 4.93, 12.524], [4.71, 3.02, 7.339], [4.796, 2.572, 11.522], [1.867, 4.368, 9.562], [0.182, 9.459, 6.418], [2.316, 7.725, 6.12], [6.136, 0.165, 8.087], [9.752, 8.157, 6.08], [8.655, 4.036, 7.644], [6.038, 0.501, 6.527], [3.051, 8.27, 12.62], [9.465, 2.635, 5.65], [1.934, 4.639, 11.191], [4.958, 1.707, 6.401], [1.26, 6.576, 5.701], [10.224, 6.617, 6.266], [3.678, 7.192, 11.588], [3.41, 2.303, 13.912], [5.893, 2.718, 10.329], [4.107, 10.402, 19.596], [5.891, 5.716, 7.369], [1.317, 1.88, 8.669], [0.708, 3.971, 7.173], [6.485, 10.388, 9.642], [8.102, 8.216, 10.835], [0.189, 0.71, 8.828], [9.818, 6.382, 7.837], [7.394, 8.753, 12.202], [0.458, 9.828, 7.994], [9.933, 0.17, 5.702], [6.827, 1.378, 10.252], [9.016, 1.282, 6.418], [0.619, 5.317, 11.842], [6.062, 6.858, 6.195], [10.303, 0.486, 10.389], [9.345, 1.273, 8.039], [4.539, 5.926, 8.261], [3.465, 7.664, 10.055], [2.402, 7.455, 7.73], [9.672, 8.506, 10.97], [9.585, 5.311, 5.527], [2.549, 9.8, 12.841], [2.249, 3.158, 11.795], [4.741, 8.423, 7.782], [5.236, 7.409, 11.981], [10.181, 9.919, 11.633], [5.104, 2.772, 8.884], [5.786, 8.951, 12.12], [5.697, 9.625, 5.704], [1.774, 3.389, 8.238], [3.159, 5.659, 11.628], [5.662, 4.224, 6.769], [5.417, 9.761, 10.73], [3.788, 7.325, 8.537], [7.627, 9.215, 9.625], [4.37, 4.545, 24.136], [7.87, 9.797, 24.154], [6.12, 1.88, 23.04], [7.87, 0.765, 22.762], [2.634, 7.868, 20.842], [8.168, 7.552, 18.573], [6.121, 8.503, 24.524], [4.371, 3.292, 22.551], [7.874, 8.547, 22.569], [9.401, 4.472, 19.916], [2.795, 2.621, 16.834], [6.118, 5.692, 24.569], [6.116, 0.446, 24.575], [4.896, 8.314, 15.776], [4.765, 2.07, 18.753], [0.855, 9.362, 17.097], [4.479, 8.581, 20.43], [6.115, 10.055, 15.272], [6.41, 9.774, 20.221], [4.37, 0.764, 22.754], [10.084, 6.038, 18.768], [0.876, 3.637, 20.411], [4.369, 9.799, 24.151], [0.869, 0.766, 22.755], [0.87, 4.546, 24.142], [9.791, 0.876, 19.362], [4.372, 8.544, 22.568], [4.562, 3.44, 20.425], [7.868, 4.545, 24.14], [1.146, 5.531, 19.927], [2.62, 0.449, 24.572], [9.796, 0.274, 17.434], [7.695, 8.468, 15.375], [4.332, 7.738, 18.531], [2.621, 7.135, 23.049], [9.616, 3.253, 24.515], [9.615, 2.17, 20.948], [6.203, 10.4, 17.579], [7.764, 3.368, 20.392], [0.757, 8.581, 20.439], [9.623, 8.505, 24.525], [7.891, 8.271, 20.399], [6.09, 7.398, 20.915], [9.383, 9.723, 20.409], [7.87, 6.02, 22.756], [9.619, 1.883, 23.043], [6.004, 1.963, 20.892], [9.621, 7.136, 23.05], [2.622, 5.694, 24.569], [1.214, 10.306, 19.458], [0.715, 2.253, 18.902], [9.647, 7.224, 20.849], [2.662, 2.098, 20.93], [2.621, 3.253, 24.507], [0.865, 3.293, 22.558], [9.621, 0.448, 24.576], [2.62, 1.882, 23.038], [7.869, 3.293, 22.554], [0.452, 7.923, 18.521], [9.62, 5.693, 24.57], [0.871, 6.018, 22.755], [0.779, 4.93, 17.365], [0.87, 8.544, 22.568], [9.532, 1.096, 15.576], [0.87, 9.8, 24.15], [6.12, 7.136, 23.048], [6.119, 3.251, 24.509], [2.635, 1.405, 18.837], [2.313, 0.21, 17.13], [10.352, 9.371, 15.426], [4.371, 6.018, 22.751], [2.62, 8.506, 24.522], [3.187, 0.57, 12.016], [2.503, 4.347, 17.523], [5.427, 9.772, 13.447], [3.928, 7.343, 16.845], [7.742, 1.492, 19.153], [7.666, 0.701, 15.111], [2.308, 7.94, 16.569], [4.535, 0.751, 15.753], [5.597, 3.485, 16.271], [7.368, 4.007, 18.37], [6.212, 4.479, 20.81], [7.829, 7.251, 16.746], [7.613, 6.688, 10.779], [4.784, 4.775, 18.767], [9.175, 8.694, 14.12], [9.121, 5.952, 16.818], [6.004, 0.702, 19.101], [6.217, 6.319, 16.781], [1.028, 1.52, 15.097], [0.09, 4.754, 14.322], [2.718, 3.648, 19.229], [3.624, 5.56, 16.595], [9.31, 2.89, 16.189], [10.025, 4.531, 15.995], [2.838, 1.368, 15.386], [5.983, 4.619, 17.463]]}, "structure_after_r2SCAN": {"cell_angstrom": [10.5, 10.5, 30.0], "elements": "Si O O O O O Si Si Si O O Si O O O O Si O Si O O Si Si O O O Si O O Si O O Si Si O Si O Si O O Si Si Si O O O O O Si O O O O O O O O O Si O O O Si O Si O Si O O O Si O Hf Hf Hf O O O O O O O O O O O O Hf Hf Hf O O Hf Hf Hf O Hf Hf O Hf Hf O O O O O Hf O O O Hf Hf O Hf O O O Hf O Hf O O O O O O O O Hf O O O O O O Hf Hf Hf O Hf O O O O O Ga O Mo O O O O O O O Ga O O Ga O Mo O O O O O O Ga Mo Mo", "tags": "11100010111010010101100000010100011110001100100101010010101101101001010122221122211221111112112221212121112211112111221221111222221221212221112211111111111111111111111111", "positions_angstrom": [[7.983, 5.071, 11.051], [9.124, 4.904, 9.924], [1.152, 9.649, 12.14], [1.648, 9.165, 5.802], [3.771, 7.743, 5.424], [7.476, 1.032, 6.065], [3.457, 2.092, 12.188], [8.667, 5.42, 8.478], [10.098, 5.527, 12.961], [2.696, 10.073, 14.314], [6.764, 4.046, 10.701], [5.131, 8.196, 6.211], [9.368, 10.278, 13.004], [7.151, 5.95, 8.358], [3.136, 3.356, 7.367], [9.734, 7.054, 13.295], [9.757, 3.975, 6.456], [8.663, 4.826, 12.485], [4.71, 3.02, 7.339], [4.835, 2.544, 11.502], [1.915, 4.37, 9.536], [0.182, 9.459, 6.418], [2.316, 7.725, 6.12], [6.136, 0.165, 8.087], [9.752, 8.157, 6.08], [8.655, 4.036, 7.644], [6.038, 0.501, 6.527], [3.049, 8.191, 12.562], [9.465, 2.635, 5.65], [1.99, 4.594, 11.154], [4.958, 1.707, 6.401], [1.26, 6.576, 5.701], [10.224, 6.617, 6.266], [3.714, 7.121, 11.556], [3.462, 2.207, 13.841], [5.919, 2.7, 10.304], [3.956, 10.153, 19.36], [5.891, 5.716, 7.369], [1.317, 1.88, 8.669], [0.708, 3.971, 7.173], [6.52, 10.377, 9.617], [8.146, 8.202, 10.807], [0.189, 0.71, 8.828], [9.818, 6.382, 7.837], [7.429, 8.738, 12.19], [0.458, 9.828, 7.994], [9.933, 0.17, 5.702], [6.856, 1.36, 10.243], [9.016, 1.282, 6.418], [0.668, 5.302, 11.738], [6.062, 6.858, 6.195], [10.307, 0.517, 10.393], [9.345, 1.273, 8.039], [4.539, 5.926, 8.261], [3.465, 7.641, 10.054], [2.402, 7.455, 7.73], [9.7, 8.535, 10.977], [9.585, 5.311, 5.527], [2.601, 9.737, 12.751], [2.274, 3.101, 11.744], [4.741, 8.423, 7.782], [5.276, 7.356, 11.93], [10.21, 9.949, 11.62], [5.104, 2.772, 8.884], [5.804, 8.901, 12.059], [5.697, 9.625, 5.704], [1.774, 3.389, 8.238], [3.23, 5.582, 11.607], [5.662, 4.224, 6.769], [5.458, 9.707, 10.675], [3.788, 7.325, 8.537], [7.671, 9.207, 9.606], [4.198, 4.339, 23.862], [7.699, 9.592, 23.88], [5.948, 1.675, 22.765], [7.698, 0.56, 22.487], [2.466, 7.658, 20.574], [8.015, 7.289, 18.324], [5.95, 8.297, 24.249], [4.2, 3.086, 22.277], [7.702, 8.341, 22.294], [9.218, 4.267, 19.636], [2.712, 2.471, 16.752], [5.946, 5.486, 24.294], [5.945, 0.24, 24.301], [4.83, 8.081, 15.513], [4.617, 1.803, 18.514], [0.751, 9.205, 16.894], [4.312, 8.335, 20.159], [6.014, 9.905, 15.2], [6.23, 9.581, 20.101], [4.198, 0.559, 22.48], [9.916, 5.842, 18.5], [0.674, 3.47, 20.161], [4.198, 9.593, 23.877], [0.698, 0.56, 22.48], [0.698, 4.34, 23.867], [9.632, 0.676, 19.058], [4.201, 8.338, 22.293], [4.406, 3.228, 20.148], [7.697, 4.339, 23.865], [0.934, 5.379, 19.728], [2.448, 0.243, 24.298], [9.716, 0.162, 17.123], [7.601, 8.279, 15.197], [4.24, 7.461, 18.28], [2.45, 6.929, 22.774], [9.445, 3.047, 24.24], [9.438, 1.967, 20.674], [6.121, 10.044, 17.448], [7.603, 3.139, 20.094], [0.585, 8.365, 20.163], [9.451, 8.299, 24.25], [7.726, 8.061, 20.128], [5.931, 7.169, 20.648], [9.204, 9.51, 20.091], [7.699, 5.814, 22.482], [9.448, 1.678, 22.769], [5.85, 1.762, 20.64], [9.45, 6.93, 22.775], [2.45, 5.488, 24.295], [1.037, 10.083, 19.177], [0.574, 2.061, 18.672], [9.465, 7.03, 20.598], [2.52, 1.806, 20.678], [2.45, 3.047, 24.232], [0.694, 3.087, 22.283], [9.45, 0.242, 24.302], [2.448, 1.676, 22.763], [7.698, 3.087, 22.28], [0.299, 7.713, 18.254], [9.448, 5.487, 24.295], [0.7, 5.812, 22.481], [0.688, 4.701, 17.21], [0.699, 8.338, 22.293], [9.489, 0.881, 15.169], [0.698, 9.594, 23.876], [5.949, 6.93, 22.773], [5.947, 3.045, 24.234], [2.476, 1.202, 18.627], [2.211, 0.045, 16.932], [10.298, 9.19, 15.207], [4.2, 5.812, 22.476], [2.448, 8.3, 24.247], [3.222, 0.514, 11.918], [2.464, 4.208, 17.384], [5.36, 9.714, 13.348], [3.828, 7.133, 16.572], [7.568, 1.25, 18.914], [7.565, 0.498, 14.979], [2.238, 7.822, 16.363], [4.504, 0.636, 15.719], [5.593, 3.279, 15.786], [7.256, 3.692, 18.031], [6.04, 4.282, 20.426], [7.709, 6.992, 16.485], [7.678, 6.67, 10.792], [4.575, 4.369, 18.28], [9.041, 8.569, 13.955], [9.008, 5.698, 16.56], [5.834, 0.441, 18.91], [6.106, 6.049, 16.506], [1.042, 1.39, 14.873], [0.231, 4.752, 14.204], [2.545, 3.534, 19.132], [3.437, 5.392, 16.249], [9.266, 2.699, 15.733], [10.019, 4.315, 15.77], [2.815, 1.248, 15.267], [5.905, 4.31, 17.082]]}, "run_times": ["melt and quench of 2 cells with the learned potential PET-MAD, 64 runs (170 atoms): 2,516 to 6,238 s each on 4 vCPUs (AMD EPYC, Intel Xeon).", "r²SCAN relaxation, 128 runs (170 atoms): 104 to 777 s each on 16 vCPUs (AMD EPYC, Intel Xeon).", "HSE06 single point, 4 runs (170 atoms): 717 to 987 s each on 16 vCPUs (AMD EPYC, Intel Xeon)."]}